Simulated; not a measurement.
{"formula": "La2Mo2O9", "space_group": "P1", "property": "piezoelectric response", "method": {"name": "r²SCAN, from the Berry phases and stresses of strained cells, the Born charges and the vibrations at Γ, at 0 K", "program": "dft", "known_error": "In our tests of r²SCAN on three crystals like wurtzite, d₃₃ was 2 to 20% from the measured one, and a soft crystal's coefficients, or those whose electrons' and atoms' parts largely cancel, can be much further off."}, "notes": ["The coefficients are the independent ones of one domain, in Voigt's notation, with x along a and y in the plane of a and b. e is for a held strain, and d for a free crystal. Both change sign in the inverted crystal.", "The remaining notes are on the crystal's structure and ground state.", "In a wide-gap oxide of Ti, V, Nb, Ta, Mo or W, the gap in r²SCAN is typically 0 to 15% below the measured edge of absorption, by our tests."], "caution": "Some of these results are doubtful; see the notes after them.", "values": {"largest_longitudinal_e_C_per_m2": 2.27, "largest_longitudinal_d_pC_per_N": null, "largest_shear_d_pC_per_N": null, "size_of_hydrostatic_d_pC_per_N": null, "largest_longitudinal_g_mV_m_per_N": null, "largest_thickness_coupling_k2_percent": 19.5, "largest_shear_thickness_coupling_k2_percent": 15.9, "largest_clamped_film_e31f_C_per_m2": 1.17, "largest_harvesting_figure_GPa": 6.6, "e_C_per_m2": {"e11": -0.01, "e12": 0.25, "e13": -0.51, "e14": 0.08, "e15": -0.02, "e16": 0.46, "e21": 0.27, "e22": 0.56, "e23": 0.1, "e24": -0.1, "e25": 0.1, "e26": 0.22, "e31": 0.92, "e32": 0.33, "e33": 2.16, "e34": 0.5, "e35": 0.43, "e36": -0.17}, "d_pC_per_N": null}, "structure": {"cell": {"a": 7.177, "b": 7.218, "c": 7.234, "alpha": 92.16, "beta": 91.44, "gamma": 90.25}, "sites": [["La", "1a", 0, 0, 0], ["La", "1a", 0.1788, 0.3116, 0.5004], ["La", "1a", 0.5089, 0.7889, 0.7454], ["La", "1a", 0.7367, 0.5184, 0.1749], ["Mo", "1a", 0.1838, 0.4555, 0.9768], ["Mo", "1a", 0.54, 0.9807, 0.1941], ["Mo", "1a", 0.6447, 0.3268, 0.638], ["Mo", "1a", 0.986, 0.8391, 0.5221], ["O", "1a", 0.0073, 0.9789, 0.3311], ["O", "1a", 0.0354, 0.6508, 0.0186], ["O", "1a", 0.057, 0.3222, 0.1623], ["O", "1a", 0.1034, 0.249, 0.8216], ["O", "1a", 0.1936, 0.8891, 0.6456], ["O", "1a", 0.2786, 0.5353, 0.7508], ["O", "1a", 0.3507, 0.9228, 0.0248], ["O", "1a", 0.3937, 0.1151, 0.3419], ["O", "1a", 0.3989, 0.4774, 0.0993], ["O", "1a", 0.5012, 0.1459, 0.7082], ["O", "1a", 0.5233, 0.4684, 0.4791], ["O", "1a", 0.6243, 0.8214, 0.3707], ["O", "1a", 0.6901, 0.8085, 0.0246], ["O", "1a", 0.6962, 0.1609, 0.1262], ["O", "1a", 0.7061, 0.4787, 0.8285], ["O", "1a", 0.8261, 0.9038, 0.697], ["O", "1a", 0.8424, 0.2508, 0.5217], ["O", "1a", 0.974, 0.6017, 0.4476]], "relaxed_in": "r²SCAN", "starting_structure": "a calculated one from the Alexandria database"}, "ground_state": {"method": "r²SCAN", "program": "dft", "energy_above_hull_meV_per_atom": 22, "magnetic_order": "none"}, "notes_on_the_results": {"notes": ["Elastic constants, with the atoms free and no field: C₁₁ = 135, C₁₂ = 53.5, C₁₃ = 44.5, C₂₂ = 151, C₂₃ = 58.8, C₃₃ = 112, C₄₄ = 23.8, C₅₅ = 16.9 and C₆₆ = 29.5 GPa, among others.", "The longitudinal e is largest in size along (x, y, z) = (0.08, 0.18, 0.98), at +2.27 C/m². Of that, −0.08 comes from the electrons with the atoms held, and +2.35 from the atoms' shifts.", "A plate's most nearly longitudinal thickness vibration has a coupling k² of up to 19.5%, with the plate's normal along (x, y, z) = (0.26, 0.19, 0.95). Along it, the static permittivity with the cell held is 20.7, and the stiffness against stretching is 104 GPa. A shear thickness vibration's k² is up to 15.9%, with the normal along (x, y, z) = (−0.25, −0.49, 0.84). Its motion is along (x, y, z) = (0.38, 0.67, 0.63), with an e of 1.25 C/m² in size and a stiffness at zero field of 38.8 GPa. The static permittivity along that normal is 24.1.", "In a film that its substrate holds in the plane, the transverse coefficient e₃₁,f, which is the charge on its faces for a stretch in the plane, is up to 1.17 C/m² in size, with the film's normal along (x, y, z) = (−0.93, 0.11, 0.35). With that normal, e₃₁,f is +1.17 C/m² for a stretch along (x, y, z) = (0.34, −0.07, 0.94), against −0.32 for one across that. Of the +1.17, +0.06 comes from the electrons with the atoms held, and +1.11 from the atoms' shifts, to which the vibration at 47 cm⁻¹ (38% Mo, 35% La and 27% O, by kinetic energy) gives +0.58. The harvesting figure e₃₁,f²/ε is up to 6.6 GPa, with the normal along (x, y, z) = (−0.93, 0.15, 0.33), where the film's relative permittivity is 23.3.", "The strain coefficients d are too unsure to count one by one, since together they would change by more than a quarter with C₁₁, C₂₂, … C₆₆ each 1 GPa stiffer and the vibrations stiffer by their likely error. Most of that change comes from the vibrations, the lowest of which is at 47 cm⁻¹. So stiffened, the largest longitudinal d would be 23.8 pC/N, a plate's largest voltage coefficient g would be 118 mV m/N and the largest shear coefficient would be 40.2 pC/N. The hydrostatic coefficient is too unsure to count as a result, since a small error in the forces would change it by more than a quarter.", "Those oversensitive figures came out as follows: the largest longitudinal d 36.8 pC/N, a plate's largest g 168.2 mV m/N, the largest shear coefficient 74.0 pC/N and the hydrostatic coefficient 35.7 pC/N.", "The remaining notes are on the crystal's structure and ground state.", "Another structure of this formula, one built by analogy in space group P-1, lies 22 meV per atom below the crystal."]}, "run_times": {"this_property": ["r²SCAN DFPT Γ-point phonons, permittivity and Born charges with their ground state (26 atoms, 36 k-points, further k-points of its own for the field's response): 3.6 min on 16 vCPUs (Intel Xeon).", "r²SCAN single point with Berry-phase polarisation, 13 runs (26 atoms, 4×4×4 k-mesh): 11 to 37 s each on 16 vCPUs, summing to 4.8 min.", "Together these used 2.3 vCPU-hours."]}}